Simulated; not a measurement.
{"formula": "Cs2K3IrO6", "space_group": "C2/m", "property": "refractive index and optical absorption", "method": {"name": "r²SCAN by independent particles, moved to HSE06's gap, without excitons, local fields, phonons or spin–orbit coupling", "program": "dft", "known_error": "We have no test on magnets, and in our tests on 54 other crystals with direct gaps over 1.2 eV, it missed the refractive index measured below the gap by 3% on average."}, "notes": ["Spin–orbit coupling, which is left out, may change the gap and this spectrum.", "The onsets share the error of HSE06's gap. In our one test on a magnet of a 4d or 5d metal HSE06's gap was about 2 eV wider than the measured one, and in 44 magnetic insulators of 3d metals it missed by 0.7 eV on average.", "The remaining notes are on the crystal's structure and ground state.", "The magnetic orders were compared without spin–orbit coupling, which is strong on Ir, and can change which is lowest.", "r²SCAN can choose the wrong magnetic order, or give one to a crystal that really has none."], "caution": "Some of these results are doubtful; see the notes after them.", "values": {"refractive_index_at_long_wavelengths": 2.43, "electronic_permittivity": 5.9, "refractive_index_at_589_nm": 2.14, "refractive_index_at_589_nm_by_polarisation": {"at 34° from c": 1.62, "at 33° from b": 2.28, "at 53° from a": 2.44}, "birefringence_at_long_wavelengths": 0.469, "birefringence_at_589_nm": 0.824, "abbe_number": null, "onset_of_direct_absorption_at_1_per_μm_eV": 1.34, "onset_above_band_gap_eV": 0.05, "onset_of_direct_absorption_at_10_per_μm_eV": 1.34, "direct_absorption_at_589_nm_per_μm": 3.0, "efficiency_of_an_ideal_solar_cell_0.5_μm_thick_by_direct_absorption_percent": 26.0}, "structure": {"cell": {"a": 6.799, "b": 12.014, "c": 6.171, "beta": 112}, "sites": [["Cs", "4g", 0, 0.1695, 0], ["K", "2c", 0, 0, 0.5], ["K", "4h", 0, 0.3522, 0.5], ["Ir", "2b", 0, 0.5, 0], ["O", "4i", 0.3285, 0, 0.1833], ["O", "8j", 0.1793, 0.3867, 0.2013]], "relaxed_in": "r²SCAN", "starting_structure": "a calculated one from the Alexandria database"}, "ground_state": {"method": "r²SCAN", "program": "dft", "energy_above_hull_meV_per_atom": 34, "magnetic_order": "antiferromagnetic"}, "notes_on_the_results": {"notes": ["Every transition is moved up by 1.13 eV, which makes the least direct gap 1.34 eV, as in HSE06. The band gap in HSE06 is 1.29 eV, and without phonons nothing is absorbed between the two.", "The transition across r²SCAN's least direct gap is weak: its Kane energy 2|p|²/m is 0.02 eV, as a mean over polarisations. No transition at that point up to 3.0 eV higher has a mean Kane energy of 1 eV. But absorption is strong just above that gap, so the transition across the least direct gap doesn't describe the edge.", "The polarisations' onsets lie close together: their spread, from where one reaches 1 per μm to where all do, is 0.02 eV.", "Up to 8 eV, the mean ε₂, smoothed by 0.1 eV, has 5 peaks, of which the lowest in energy and the most prominent are 0.91 at 1.8 eV, 2.1 at 2.3 eV, 8.5 at 3.3 eV and 1.2 at 5.0 eV.", "Light of 589 nm lies above the direct gap, so the index there is the real part of a complex one, which we haven't tested and which can change fast with the wavelength. The mean index rises by 0.4954 from 656 to 486 nm, for an Abbe number of 2.3, which doesn't count, since the crystal absorbs at or near those wavelengths.", "Sunlight (AM1.5G) offers 36.1 mA/cm² above the band gap of 1.29 eV, of which a film 500 nm thick on a mirror, with no reflection at its front, absorbs 28.7 by direct transitions. With only the radiative loss of a perfect absorber with that gap, a film's efficiency would be 26.0%. That is as uncertain as the absorption near the edge.", "The shift exceeds the gap that it corrects, so the strength of the absorption near the edge is uncertain. Where that absorption is strong, the index is uncertain too, even at long wavelengths. In a magnet one shift for all transitions is crude, and those within an ion's own shell, which colour many such crystals, are missing. Its magnetic order, with its orbitals, has less symmetry than the given structure, and so adds to any difference between polarisations. Domains, or warmth, would average that part out. If p, d or f levels of Ir form a band edge, spin–orbit coupling mixes them, which can brighten a weak or forbidden transition, though not one that parity forbids.", "HSE06 can hold up moments and open a false gap in a compound of a 4d or 5d metal that is really a metal, as many ruthenates and molybdates are.", "The remaining notes are on the crystal's structure and ground state.", "In its magnetic order, a distortion strains the crystal by up to 0.5% and shifts atoms by up to 0.03 Å, which is averaged out in the structure that is given.", "Without a U, the gap in r²SCAN of a compound with moments on an open d shell can be several times too narrow."]}, "run_times": {"this_property": ["HSE06 single point with band energies (24 atoms, 18 k-points, bands at 9 k-points, spin-polarised): 93 s on 16 vCPUs (Intel Xeon).", "r²SCAN single point with independent-particle optics (24 atoms, 240 k-points, 199 bands, k·p interpolation between the k-points, spin-polarised): 2.7 min on 16 vCPUs (AMD EPYC).", "r²SCAN single point with independent-particle optics (24 atoms, 240 k-points, 1 k-point for the optics, 39 empty bands, spin-polarised): 4.6 min on 16 vCPUs (Intel Xeon).", "Together these used 2.4 vCPU-hours."]}}